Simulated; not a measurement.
{"formula": "Co4Ni15Zn", "space_group": "P4/mmm", "property": "orbital make-up of the electronic states", "method": {"name": "r²SCAN, with Löwdin's projections of the states", "program": "our DFT code", "known_error": "In our tests on 61 crystals, our DFT code and VASP agreed within 0.05 eV on a centre and 1 point on a share nine times in ten, but another choice of orbitals often changes a share by 10 to 60% of itself, and typically moves a centre by 0.1 eV, or by 0.3 for an early metal's d and 0.7 for a metal's p."}, "notes": ["Our DFT code projects the states on free atoms' orbitals, made orthogonal by Löwdin's method, and our own script averages over energy, so counts and shares are approximate.", "A shell's centre is the mean energy of the middle 80% of its filled states, over all its element's atoms, and its marks are the means around their 10% and 90% points. Its count includes its share of the bonds, so a formally empty shell has one too.", "In our tests against measurement (in arXiv:1505.05245 and arXiv:2007.11150), r²SCAN put the d states of Zn and Cd 1.6 to 3.2 eV too high.", "Energies are from the Fermi level, and states are counted down to −12 eV, or −17 for Zn 3d. A shell may have gaps between its marks, so its centre is a mean and needn't be a level. Weight in a distant band can pull a mark far out, and the centre too.", "Densities of states are of both spins, and are converged to about 5%, except beside narrow peaks and in dips. Those at the Fermi level are averaged over about 0.1 eV, so beside a steep edge they take in its tail.", "The rest of the states lies in shells that aren't named, such as most elements' outer s, or in no orbital, as between the atoms. Most metals' empty p shells aren't projected on, so their neighbours' counts and shares take in part of that weight.", "The remaining notes are on the crystal's structure and ground state.", "r²SCAN puts the magnetic metals Cr, Fe and Co too low in energy beside many of their compounds, so one that has been made can seem unstable, most of all where that element is among its competing phases.", "r²SCAN can give a metal moments that are too large, or that the real one lacks, and can choose the wrong order."], "structure": {"cell": {"a": 3.49, "c": 17.563}, "sites": [["Co", "2g", 0, 0, 0.2002], ["Co", "2g", 0, 0, 0.401], ["Ni", "1c", 0.5, 0.5, 0], ["Ni", "2e", 0, 0.5, 0.5], ["Ni", "2h", 0.5, 0.5, 0.2016], ["Ni", "2h", 0.5, 0.5, 0.4], ["Ni", "4i", 0, 0.5, 0.1027], ["Ni", "4i", 0, 0.5, 0.3011], ["Zn", "1a", 0, 0, 0]], "relaxed_in": "r²SCAN", "starting_structure": "a calculated one from the Alexandria database"}, "values": {"filled_shells": {"Co 3d": {"electrons_per_atom": 7.7, "centre_eV": -2.88, "lower_mark_eV": -4.9, "upper_mark_eV": -0.7}, "Ni 3d": {"electrons_per_atom": 8.8, "centre_eV": -2.39, "lower_mark_eV": -4.4, "upper_mark_eV": -0.9}, "Zn 3d": {"electrons_per_atom": 10.0, "centre_eV": -7.42, "lower_mark_eV": -7.6, "upper_mark_eV": -6.6}}, "states_at_the_fermi_level_per_eV_per_atom": 0.91, "mean_states_per_eV_per_atom_in_ranges_from_the_fermi_level": {"−1.5 to 0 eV": 1.54, "−0.3 to 0 eV": 0.88, "0 to 0.3 eV": 0.99, "0 to 1.5 eV": 0.77}, "shares_at_the_fermi_level_percent": {"Ni 3d": 60, "Co 3d": 29, "the rest": 10}, "states_at_the_fermi_level_per_eV_per_atom_of_its_element": {"Co 3d": 1.33, "Ni 3d": 0.73, "Zn 3d": 0.011}}, "ground_state": {"method": "r²SCAN", "program": "our DFT code", "energy_above_hull_meV_per_atom": 19, "magnetic_order": "ferromagnetic"}, "notes_on_the_results": {"notes": ["Within 1.5 eV of the Fermi level the density of states, per eV and atom and averaged over about 0.1 eV, is highest (3.26) at −1.40 eV. Within 1.5 eV of the Fermi level it is lowest (0.30) at the upper end of that range."]}, "run_times": {"this_property": ["Our DFT code, r²SCAN single point with density of states, 2 runs (20 atoms, 1,444-point k-mesh for the density of states, spin-polarised): 2.1 min (300 k-points) and 4.7 min (675 k-points) on 16 vCPUs."]}}